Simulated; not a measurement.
{"formula": "BiRuSe", "space_group": "P2_1/c", "property": "relaxed structure and formation energy", "method": {"name": "r²SCAN", "program": "dft", "known_error": "On compounds other than oxides and halides in our tests, it missed measured formation enthalpies by 0.06 eV per atom and volumes by 1.6% on average. Its competing phases and elements may have used any of our builds. Put on one zero, their energies agreed within 0.13 meV per atom in nine of ten, but about one magnetic run in fifty ended in another state."}, "notes": ["A learned potential took the relaxation's first steps, and DFT finished it. No distortion of lower symmetry was looked for, except any that an order of spins or orbitals brings, so the crystal may be unstable against one.", "The values with spin–orbit coupling rest on a further run, with no atom moved. All the others leave it out. In our tests on four compounds of Pb, formation energies lay 0.12 eV per atom below measured enthalpies on average without the coupling, and 0.03 below with it.", "The hull is built from a list of measured and predicted phases of these elements, in the same method. Most of those were relaxed by a learned potential and then loosely by DFT, which in a few left the potential's cell as it was.", "In our tests the cohesive energies of 22 transition metals missed by 0.4 eV per atom on average, and a compound carries its elements' errors in proportion.", "Without spin–orbit coupling, which lowers free atoms of Tl, Pb, Bi and Po, the cohesive energy is too high.", "Our list of phases has no other structure of this formula, so none was compared.", "Without spin–orbit coupling, the gap in r²SCAN of a compound of Pb, Bi or Po can be far wider than the real one, as it is in PbTe and Bi₂Te₃."], "caution": "Some of these results are doubtful; see the notes after them.", "values": {"formation_energy_eV_per_atom": -0.301, "energy_above_hull_meV_per_atom": 0, "cohesive_energy_eV_per_atom": 4.0, "band_gap_eV": 0.5, "gap_is_direct": false, "least_direct_gap_eV": 0.64, "density_g_per_cm3": 10.15, "volume_Å3_per_atom": 21.21, "magnetic_order": "none", "formation_energy_with_spin_orbit_eV_per_atom": -0.269, "band_gap_with_spin_orbit_eV": 0.45, "least_direct_gap_with_spin_orbit_eV": 0.49, "dimensions_of_bonding": 3, "is_polar": false, "nearest_neighbours_Å": {"Ru–Se": 2.44, "Bi–Ru": 2.72}, "neighbours": {"Bi": "3 Ru (1 at 2.72, 1 at 2.76 and 1 at 2.78 Å), 3 Se (1 at 2.84, 1 at 3.44 and 1 at 3.46 Å) and 1 Bi at 3.45 Å [4 more Se at 3.73 to 3.79 Å]", "Ru": "3 Se (1 at 2.44, 1 at 2.47 and 1 at 2.49 Å), 3 Bi (1 at 2.72, 1 at 2.76 and 1 at 2.78 Å) and 1 Ru at 2.90 Å", "Se": "3 Ru (1 at 2.44, 1 at 2.47 and 1 at 2.49 Å) and 3 Bi (1 at 2.84, 1 at 3.44 and 1 at 3.46 Å)"}, "lowest_mixture_of_other_formulas": [{"formula": "RuSe2", "space_group": "Pa-3", "share_of_atoms": 0.5, "formation_energy_eV_per_atom": -0.524, "structure_is_from": "the Materials Project"}, {"formula": "Bi", "share_of_atoms": 0.333}, {"formula": "Ru", "share_of_atoms": 0.167}], "energy_above_that_mixture_meV_per_atom": -39}, "structure": {"cell": {"a": 6.55, "b": 6.444, "c": 6.568, "beta": 113.34}, "sites": [["Bi", "4e", 0.145, 0.1375, 0.3749], ["Ru", "4e", 0.2966, 0.5123, 0.3024], ["Se", "4e", 0.3524, 0.6356, 0.6761]], "relaxed_in": "r²SCAN", "before_relaxation": {"source": "a calculated one, made by putting other elements into a structure from the Materials Project or the Crystallography Open Database and relaxing it with the learned potential PET-OMat", "space_group": "P2_1/c", "cell": {"a": 6.599, "b": 6.455, "c": 6.63, "beta": 113.43}, "sites": [["Bi", "4e", 0.1452, 0.1391, 0.3779], ["Ru", "4e", 0.2967, 0.5139, 0.3035], ["Se", "4e", 0.3529, 0.6343, 0.676]]}}, "notes_on_the_results": {"notes": ["With a gap as narrow as this crystal's, r²SCAN can put the wrong valley lowest, as it does in Ge.", "Through its 3 Se, Bi shares an edge with 1 Bi, and corners with 4 Bi (Bi–Se–Bi 73 to 129°) and 9 Ru. Through its 3 Se, Ru shares an edge with 1 Ru, and corners with 9 Bi and 4 Ru (Ru–Se–Ru 127 to 130°).", "The formation energy is relative to rhombohedral Bi, hcp Ru and trigonal Se.", "The relaxed crystal is itself among the listed phases, one built by analogy with a form of RuSbSe.", "No moments survive from a start with parallel spins.", "The band gap is indirect, from a point near k = (0.5, 0, −0.24) to a point near k = (0.4, 0.46, −0.58). The least direct gap lies at a point near k = (0.4, 0.47, −0.56). Here k is in the reciprocal axes of the conventional cell.", "Spin–orbit coupling changes the gap by at most a third, and on average narrows the direct gaps by under a third of the least one, so the bands are taken not to be inverted by it."]}, "run_times": {"relaxation_and_ground_state": ["The learned potential PET-MAD, first guess at the structure, which DFT may not use (12 atoms): 12 s on 4 vCPUs (AMD EPYC).", "r²SCAN single point, 3 runs (12 atoms): from 11 s (48 k-points) to 30 s (150 k-points) on 4 vCPUs (AMD EPYC), summing to 61 s.", "r²SCAN single point (12 atoms, 192 k-points): 12 s on 16 vCPUs (AMD EPYC).", "r²SCAN relaxation (12 atoms, 72 k-points, 6 steps): 11 s on 16 vCPUs (AMD EPYC).", "r²SCAN single point with band energies, 2 runs (12 atoms, 96 k-points): 10 s (bands at 44 k-points) and 14 s (bands at 161 k-points) on 16 vCPUs (AMD EPYC).", "r²SCAN single point with band energies, 3 runs (12 atoms, 96 k-points): from 14 s to 22 s (both of those: bands at 17 k-points) on 4 vCPUs (AMD EPYC), summing to 53 s.", "r²SCAN+SOC single point with band energies, 2 runs (12 atoms, 48 k-points): 18 s (with a search for the band edges over many further k-points) and 19 s (bands at 16 k-points) on 16 vCPUs (AMD EPYC).", "Together these used 31 vCPU-minutes."]}}